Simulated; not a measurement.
{"formula": "Sc2OSe2", "space_group": "Ibam", "property": "effective masses", "method": {"name": "r²SCAN without spin–orbit coupling or phonons, as the bare bands' conductivity masses, averaged over each edge's carriers at 300 K", "program": "The DFT code and BoltzTraP2 26.3.1"}, "notes": ["A carrier's mass is the harmonic mean over directions.", "The distance to the next band is the least at one k-point, among the states within 0.1 eV of the edge.", "Coordinates of k are in the reciprocal axes of the conventional cell."], "caution": "Some of these results are doubtful; see the notes after them.", "values": {"electron_mass_mₑ": 0.53, "electron_masses_by_direction_mₑ": {"along b": 0.35, "along c": 0.46, "along a": 1.5}, "electron_density_of_states_mass_mₑ": 0.61, "effective_density_of_conduction_states_at_300_K_per_cm3": 1.2e+19, "conduction_bottom_at": "zone-boundary point k = (0, 1, 0)", "distance_to_the_next_conduction_band_eV": 1.31, "hole_mass_mₑ": 0.33, "hole_masses_by_direction_mₑ": {"along c": 0.21, "along b": 0.36, "along a": 0.69}, "hole_density_of_states_mass_mₑ": 0.35, "effective_density_of_valence_states_at_300_K_per_cm3": 5.3e+18, "valence_top_at": "Γ", "distance_to_the_next_valence_band_eV": 0.61}, "structure": {"cell": {"a": 6.637, "b": 10.101, "c": 5.421}, "sites": [["Sc", "8j", 0.2045, 0.0918, 0], ["O", "4a", 0, 0, 0.25], ["Se", "8j", 0.1311, 0.3522, 0]], "relaxed_in": "r²SCAN", "starting_structure": "a calculated one from the Alexandria database"}, "ground_state": {"method": "r²SCAN", "program": "dft", "energy_above_hull_meV_per_atom": 118, "magnetic_order": "none"}, "notes_on_the_results": {"notes": ["The gap of these bands, 0.12 eV, is well under HSE06's with spin–orbit coupling, 0.55, so a light band's mass is probably too light.", "The remaining notes are on the crystal's structure and ground state.", "Another structure of this formula, one from Alexandria in space group C2/m, lies 73 meV per atom below the crystal.", "In r²SCAN, a gap as narrow as this crystal's is often half the real one, or less."], "on_the_method": {"known_error": "These bands' gap is far from HSE06's, which our tests don't cover, and a light band's mass can then be off by a factor of two or more."}}, "run_times": {"this_property": ["r²SCAN single point with band energies (10 atoms, 144 k-points, bands at 54 k-points): 12 s on 4 vCPUs (Intel Xeon).", "r²SCAN single point with band energies, 5 runs (10 atoms, 144 k-points): from 8 s (bands at 320 k-points) to 23 s (bands at 152 k-points) on 16 vCPUs, summing to 77 s.", "BoltzTraP2, band interpolation and Boltzmann transport (10 atoms, 2 bands, 622 irreducible k-points): 18 s on 4 vCPUs (Intel Xeon).", "Together these used 23 vCPU-minutes."]}}